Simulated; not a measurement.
{"formula": "LaNiSi", "space_group": "P2_13", "property": "plasma frequency and Fermi velocity", "method": {"name": "r²SCAN", "program": "The DFT code and BoltzTraP2 26.3.1", "known_error": "In our tests on 28 metals, its plasma frequencies missed the measured ones by 13% in the median and were mostly too high, most of all in the magnets Fe and FeSn, at 1.7 and 2.6 times the measured."}, "notes": ["BoltzTraP2 interpolated the bands from 60 irreducible k-points. The sums over the Fermi surface are at 300 K, without spin–orbit coupling. The plasma frequency is Drude's, unscreened. All electrons are taken to have one mean free path λ, which isn't calculated. Correlations that make electrons heavier are left out."], "structure": {"cell": {"a": 6.226}, "sites": [["La", "4a", 0.1175, 0.1175, 0.1175], ["Ni", "4a", 0.8386, 0.8386, 0.8386], ["Si", "4a", 0.4098, 0.4098, 0.4098]], "relaxed_in": "r²SCAN", "starting_structure": "a calculated one from the Alexandria database"}, "values": {"plasma_frequency_eV": 2.15, "rms_fermi_velocity_1e5_m_per_s": 1.96, "resistivity_times_mean_free_path_1e-16_ohm_m2": 23.6}, "ground_state": {"method": "r²SCAN", "program": "dft", "energy_above_hull_meV_per_atom": 0, "magnetic_order": "none"}, "notes_on_the_results": {"notes": ["On their own k-mesh, these sums have 0.93 states per eV and atom at the Fermi level."]}, "run_times": {"this_property": ["r²SCAN single point with band energies (12 atoms, 250 k-points, bands at 35 k-points): 30 s on 4 vCPUs (Intel Xeon).", "r²SCAN single point with band energies, 2 runs (12 atoms, 250 k-points): 6 s (bands at 60 k-points) and 22 s (bands at 320 k-points) on 16 vCPUs (AMD EPYC).", "BoltzTraP2, band interpolation and Boltzmann transport, 2 runs (12 atoms, 6 bands): 3 s (35 irreducible k-points) and 4 s (60 irreducible k-points) on 4 vCPUs.", "Together these used 9.9 vCPU-minutes."]}}